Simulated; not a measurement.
{"formula": "LiMg2Ga", "space_group": "Fm-3m", "property": "optical response and colour of a metal", "method": {"name": "r²SCAN", "program": "dft", "known_error": "In our tests on 21 metals, its reflectance near 633 nm missed the measured one by 4 percentage points in the median, but by 19 to 28 in copper, TiN and AuAl₂, and in an earlier test by 38 in VN."}, "notes": ["The spectrum is that of independent particles, without local fields or spin–orbit coupling. The free electrons' damping isn't calculated, but taken as 0.1 eV. The transitions between bands are smeared by 0.1 eV, and their lifetimes, which would smooth peaks and dips, are left out.", "A reflectance is a flat surface's at normal incidence, and the colour is that of its mirror reflection in daylight. They and ε are means over polarisations. The film is free-standing and has that mean ε, and the sunlight is AM1.5G. The sphere is far smaller than the wavelength, and a value for a range is a mean over photon energy.", "The lowest plasmon is taken as the first energy at which ε₁ rises through zero with an ε₂ under 2, or under 5 if that zero is sharp. The strongest peak of energy loss can lie far higher. Over 8 eV ε₁ often grazes zero, so the plasmon can be many eV wide, and another zero could have counted. Its energy hasn't been tested against measurement."], "values": {"unscreened_plasma_energy_of_free_electrons_eV": 3.79, "lowest_plasmon_eV": 12.21, "interband_onset_eV": null, "reflectance_percent": {"450 nm": 79, "550 nm": 76, "633 nm": 69, "650 nm": 68}, "permittivity_at_633_nm": {"ε1": 9.0, "ε2": 65}, "interband_ε2": {"0.5 eV": 20, "0.75 eV": 3.0, "1 eV": 0.75, "1.25 eV": 12, "1.5 eV": 51, "2 eV": 66, "3 eV": 14, "5 eV": 2.0}, "colour_CIELAB": {"L*": 89, "a*": -2, "b*": -4, "C*": 4}, "sunlight_absorbed_by_an_opaque_piece_percent": 35, "daylight_through_a_10_nm_film_percent": 5, "absorption_of_a_small_sphere_in_water_um2_per_um3": {"400 to 700 nm": 5.4, "700 to 1350 nm": 1.2}, "mean_interband_ε2_from_800_to_2500_nm": 14}, "structure": {"cell": {"a": 6.616}, "sites": [["Li", "4a", 0, 0, 0], ["Mg", "8c", 0.25, 0.25, 0.25], ["Ga", "4b", 0.5, 0.5, 0.5]], "relaxed_in": "r²SCAN", "starting_structure": "a measured one from the Crystallography Open Database"}, "ground_state": {"method": "r²SCAN", "program": "dft", "energy_above_hull_meV_per_atom": 3, "magnetic_order": "none"}, "notes_on_the_results": {"notes": ["The mean ε₁ first rises through zero at 0.74 eV, but with an ε₂ of 6.6 that is too damped to count as a plasmon. The lowest zero that is sharp, or has little loss, is the plasmon at 12.21 eV.", "Up to 8 eV, the mean ε₂ of the transitions between bands has a local peak of 67 at 2.0 eV. It is already over 1 at 0.3 eV, the lowest energy that is looked at, so no onset is given. A clear window, in which it stays under 1 just above the plasmon, is looked for only where the plasmon lies under 5 eV.", "Between 0.5 and 5 eV, a small sphere of it in water absorbs with its most prominent peak at 0.72 eV, where its cross-section for each volume is 10 μm² per μm³ and ε is −2.7 + 7.4i. By 5 eV that cross-section has risen further, to 97. The sphere's plasmon needs ε₁ near −3.5 and a small ε₂."]}, "run_times": {"this_property": ["r²SCAN single point with independent-particle optics (4 atoms, 9×9×9 k-mesh, 22 empty bands): 22 s on 4 vCPUs (AMD EPYC)."]}}